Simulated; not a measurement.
{"film": "Mo", "face": "Mo(110)", "precursor": "MoF5", "co_reactants": ["Zn(C2H5)2"], "about": "A calculated cycle of thermal atomic layer deposition (ALD), in growth on one face of the film itself, so it says nothing of nucleation on another material. Its values are calculated, and use a measurement only where they say so. The precursor and the process may never have been tried, and volatility wasn't calculated. * marks an adsorbed species, (g) a gas and (s) a solid. Formulas show which atoms are joined, and no multiple bonds.", "caveat": "In rev-vdW-DF2's tests of this slab with Cl, CO and an adatom, a finer k-mesh than the energies' moved an energy of adsorption by up to 0.03 eV (1.5%), a wider cell (where the site was the same) by 0.02 eV (0.8%), and more held layers by 0.02 eV (0.9%), where the percentages are of those energies' mean size.", "series": ["Thermal ALD on Mo(110) with Zn(C2H5)2, in which the metal's precursor changes", "Thermal ALD on Mo(110) from MoF5, in which the co-reactant changes", "Thermal ALD from MoF5 and Zn(C2H5)2, in which the film or its face changes"], "conditions": "MoF5 at 10 Pa for 2 s, then Zn(C2H5)2 at 100 Pa for 10 s, each followed by 5 s in vacuum. Single MoF5 units are in equilibrium with larger molecules, which are taken to land as such units with no barrier.", "method": {"slab": "The slab was cut from the crystal at rev-vdW-DF2's lattice (a = 3.149 Å), and is 6.7 Å thick, with its lowest 50% of atoms held.", "dft": "Plane-wave PAW DFT in our DFT code. Each adsorbed fragment and each step was calculated alone on a slab about 11 to 14 Å wide. Learned potentials proposed poses and paths, and rev-vdW-DF2 gave the structures and the adsorbates' harmonic vibrations. r²SCAN+rVV10, optB88-vdW and RPBE are single points on those. optB88-vdW is close kin to rev-vdW-DF2, so their agreement shows little. RPBE has no dispersion, and can leave a molecule unbound on those structures, which acts as a false barrier to its landing, so its kinetics means little for bulky precursors.", "network": "The steps were listed by rule: the loss of each ligand, the scissions of small fragments, chosen transfers of H and of ligands, and the ways to volatile products. A step outside that list may be faster. A metal complex or silane that any of our cycles doses is taken only in the pose in which it lands, even where a step makes it on the face. Some have a form that is lower by 0.2 to about 2 eV, so such a step can be far too slow. No step here joins C* to C2*, which can matter. The co-reactant by itself runs on all this cycle's steps, which depend on the precursor's ligands, so its own deposit, and whether growth counts as self-limited, can differ greatly between cycles on one face.", "rates": "Harmonic transition-state theory, on the adsorbates' own modes less a saddle's lowest, with those under 50 cm⁻¹ raised to that, and ideal gases with their full entropy. There's no tunnelling, and equivalent paths count once. Diffusion and a molecule's landing in its adsorbed state are assumed to have no barrier. An atom joins or leaves a solid, with no barrier, as a bare adatom. On a flat face a lone one usually lies well above the solid, so the last ligand may leave more easily at a real step or island. A metal atom can also do so with one of the face's O, as at a kink, and in a further run with one halogen. Either can give etching, which may or may not be real. Where DFT's layers of a compound film's own elements, or of Al or Zn, gather into islands, atoms also pass straight between those and the solids, which can speed etching as well as growth, though a step's values are a lone adatom's. Other atoms first have to leave theirs.", "simulation": "Our own mean-field rate equations, with 15 sites a nm² and nothing fitted to measurements, ran from the clean face for up to 100 cycles. Residues can go on building up for thousands, so even a growth that isn't marked as still changing may later fall, or stop. By-products never return, one with a metal, Si or B but no C or H leaves no faster than its vapour pressure in that functional allows (where it isn't also a reactant, and the calculated solids and 100 Pa of O2 can make it up; RPBE's is often many powers of ten above the others', and can give false etching), and the face keeps its structure. In a cycle, residues stay on top and block the face, and a solid that their chemical potentials favour is only noted. The precursor was also run by itself, on the steps that all its cycles on this face share, and once more with its metal's carbides, nitrides, oxides and phosphides free to grow and one atomic layer of the film within reach. Any carbon of its own can also become graphite, with no barrier, in a third such run, and in no other. In those three its own O, and its N except on a nitride, are crowded as its other fragments are. No other solid has a surface of its own, so the model can miss the growth of an oxide that ends a real window. The cycles ended sooner only where they repeated exactly, or were very slow to integrate. Any others are marked as still changing if their deposit varied by over 5% plus 0.005 atoms a nm² in the last 30, unless they swing. A swing's mean can depend on the time steps. Bare foreign adatoms that are under 1e-20 a site name no solid, unless the face also holds islands of them, or bare carbon chains.", "crowding": "A fragment's binding weakens as in DFT's layers of it, or of one with the same two or more atoms other than H, and steeply beyond the densest, which a small cell can make too sharp for a large ligand. Any other, and NH3, is raised by the layer's spreading pressure times its van der Waals footprint, and if it's volatile by at most its binding. Any attraction in DFT's layers is left out, unless single atoms gather into islands. A gas with a calculated vapour pressure counts as volatile above 1e-4 Pa, a sharp switch that can itself start or stop the growth. Only this cycle's own layers lend their curves, so another cycle on this face may crowd the same fragment differently. A molecule that may lie on top of the layer takes almost no room, so one that evaporates slowly can pile up past a layer. A metal complex's saddle is raised as its reactants are, and any other by the mean of its two sides. There are no hydrogen bonds between unlike species, so NH3 and H2O are hindered too much. In 5678 of our rev-vdW-DF2 calculations of a fragment or a saddle in a layer of another, made after this rule was chosen, the mean rise was 0.52 eV, and 0.80 eV by this rule, whose mean error was 0.50 eV (77% of the rises' mean size). 40% of those layers were of O, CO, Cl or F, and 75% on pure metals. A full layer can jam, since a step's products need their whole size in it, which can give a false lack of growth. Growth can be very sensitive to those sizes: making one residue 7% smaller cut one cycle's a hundredfold, and giving fragments that differ only in H their own sizes, in place of one, moved some onsets by over 200 K, in several functionals alike. The model also assumes that H crowds only H, that bare metal atoms crowd only each other, that a co-reactant's own O, N, halogen, Si, B, Al or Zn species crowd only each other (but for O beside a halide or oxide precursor), and that all the rest crowd each other. In DFT's layers those groups do crowd each other. The assumption stands in for a real layer's defects and for reactions on top of it, so the groups' amounts can add up to more than a real face holds. One further run has a single group."}, "checks_against_measurements": ["This model missed our pass mark against published processes (70% of each outcome right, and temperatures within 50 K, better than guessing their median and 75% in order). So did an earlier version, whose cases guided its changes. It ran at its own doses, on flat faces, and is fitted to no case, but wasn't built blind to any. Growth counted, self-limited or not, at any temperature that the paper tried, unless one foreign solid stayed favoured. The figures are rev-vdW-DF2's. Its new cases are too few for a pass. Of 6 processes that grew the metal, it grew it in 3, but all of those are just old cases with one more dose. In 6 that grew an oxide or a nitride, it grew no metal, but nothing else either. For 7 precursors, its temperatures of decomposition were a mean 219 K from the published ones (42% of the absolute temperature; +162 K with its sign), or 120 K (23%; +40 K) if their carbon can become graphite, against 85 K for guessing their median. Many of the published ones are only upper bounds, and one is disputed. On the old cases, which are no test of the changes, it grew the metal in 19 of the 24 that did (RPBE in 4, and rev-vdW-DF2 in 2 if every adsorbate crowds every other), and wrongly in 3 of the 11 that didn't. It was off by 78 K (16%; +58 K) in 18 lowest reported temperatures of growth, against 47 K for guessing, and by 267 K (50%; +255 K) in 8 of decomposition, or 126 K (24%; +37 K) with graphite, against 86 K. Temperatures outside 50 to 650 °C count as those ends, and without graphite 9 of the 15 precursors didn't decompose below 650 °C. Most of the processes that grew the metal burn the ligands of Ru, Rh or Ir, and none confirms the model's growth from a chloride, or of a silicide or an aluminide.", "Against the tabulated enthalpies of 26 whole reactions of 12 precursors (halides, carbonyls and RuO₄), for each molecule of precursor, the mean absolute error was 1.57 eV (47% of the mean size) in rev-vdW-DF2, 1.59 (47%) in r²SCAN+rVV10, 1.94 (57%) in optB88-vdW and 1.76 (52%) in RPBE. Every one was too far uphill in every method, so the methods' spread doesn't show this error. VASP repeated three of them in all but RPBE, and was a further 0.05 to 0.36 eV uphill (2% to 13% of the error). In rev-vdW-DF2, 93 differences between them of over 0.3 eV (5.1 on average) were 15% off, and 95% had the right sign. So rev-vdW-DF2 missed our pass mark (0.5 eV and 15%). For 3 that burn two precursors' ligands, the mean absolute error was 5.53 eV (8.9% of the mean size) in rev-vdW-DF2, 4.46 (7.1%) in r²SCAN+rVV10, 5.67 (9.1%) in optB88-vdW and 4.88 (7.8%) in RPBE. So rev-vdW-DF2 missed our pass mark (the same).", "Against 15 barriers of small molecules on Ru, Rh, Ir and NiAl, derived from measurements (three are those of functionals that match molecular beams, one of them RPBE), the mean absolute error was 0.41 eV (46% of the mean size) in rev-vdW-DF2, 0.50 (55%) in r²SCAN+rVV10, 0.35 (39%) in optB88-vdW and 0.16 (18%) in RPBE. On average rev-vdW-DF2 put the 7 from the gas 0.56 eV (77%) too low, the 5 splittings on the surface 0.29 eV (31%) too low and the 3 recombinations 0.28 eV (22%) too high. In rev-vdW-DF2, 29 differences between them of over 0.2 eV (0.87 on average) were 58% off, and 86% had the right sign. So rev-vdW-DF2 missed our pass mark (0.2 eV and 25%, with differences under 50% off and 85% right in sign). RPBE met it. Trends between faces are barely tested. No measured case had a halogen, a precursor or a large ligand, or was on Mo or a silicide.", "Against 9 binding energies of H, O and small molecules on Ru, Rh and Ir, derived from measurements, the mean absolute error was 0.33 eV (29% of the mean size) in rev-vdW-DF2, 0.49 (43%) in r²SCAN+rVV10, 0.33 (29%) in optB88-vdW and 0.29 (25%) in RPBE. In rev-vdW-DF2, all of them were too strong. RPBE's error is mostly that of NH₃ and two alkanes, which it binds too weakly or not at all. In rev-vdW-DF2, 7 differences between them of over 0.2 eV (0.61 on average) were 25% off, and 100% had the right sign. So rev-vdW-DF2 missed our pass mark (0.2 eV and 25%, with differences under 50% off and 85% right in sign). Trends between faces are barely tested. No measured case had a halogen, a precursor or a large ligand, or was on Mo or a compound."], "this_network": {"fragments": 37, "steps": {"with a saddle": 43, "with no saddle on their lowest proposed path": 4, "with an estimated top": 7, "dropped, since a fragment of theirs falls apart by itself": 3}, "layers": 9}, "how_steps_are_given": "Each functional's list is the reaction energy and the barrier (electronic, in eV), and log10 of the rate constant per second at 200, 300 and 400 °C. All are for the bare face, and count from reactants that lie apart, so crowding changes them. A rate is the constant times each reactant's coverage, and a landing's is for one site at its dose's pressure. The bonds and the prefactor are rev-vdW-DF2's, and the prefactor goes with the electronic barrier at 300 °C. The lists of fastest steps rank only scissions, chosen transfers and desorption, and not additions or most other reverse steps, which may be faster.", "cycle": {"simulation": "rev-vdW-DF2's at 400 °C", "outcome": "no growth of Mo, with solid C favoured", "route": "A closed route for one unit of film, which doesn't run at any useful rate. It's pieced together from the commonest steps in any of that simulation's cycles, with a preference for taking up a co-reactant and for ordinary by-products.", "net": {"reaction": "5 Zn(C2H5)2(g) + MoF5(g) → Mo(s) + 5 Zn(C2H5)F(g) + 5 C2H4(g) + 5/2 H2(g)", "electronic energy, and free energy at 200, 300 and 400 °C with each gas at 1 bar, in eV": {"rev-vdW-DF2": [2.49, -2.32, -3.18, -4.02], "r²SCAN+rVV10": [3.33, -1.48, -2.34, -3.18], "optB88-vdW": [2.51, -2.3, -3.15, -4.0], "RPBE": [2.25, -2.57, -3.42, -4.27]}, "agreement": "The functionals agree on the sign at 300 °C, where they differ by up to 1.08 eV, or 36% of its mean size.", "by_other_methods": {"about": "Enthalpy at 298 K, partly from measurement. The gases and the solid's free atoms are in each method, in Gaussians, with rev-vdW-DF2's vibrations. The atoms condense by their elements' measured enthalpies of sublimation (CRC Handbook, 2000), and a compound forms from its elements in rev-vdW-DF2. It has no spin–orbit coupling, whose lowering of a heavy atom would put deposition further downhill. No rate or simulation uses it. Against the tabulated enthalpies of 12 reductions of gaseous halides and oxides by H₂, the mean absolute error was 0.46 eV (20% of the mean size) in ωB97M-V, 0.55 (23%) in ωB97M(2) and 0.35 (15%) in CCSD(T). So ωB97M-V missed our pass mark (0.5 eV and 15%). On the 26 reactions by which the slabs' methods were checked, the mean absolute error was 0.72 eV (21% of the mean size) in ωB97M-V, 0.85 (25%) in ωB97M(2) and 0.32 (9.4%) in CCSD(T). On the 3 that burn ligands, the mean absolute error was 1.68 eV (2.7% of the mean size) in ωB97M-V, 1.68 (2.7%) in ωB97M(2) and 0.32 (2.1%) in CCSD(T) (on the 1 that gave a value). No scored case had Rh or Ir.", "enthalpy_at_25_°C_eV": {"CCSD(T)": 0.54, "ωB97M-V": 0.78, "ωB97M(2)": 1.1}}}, "doses": [{"dose": "MoF5", "sum": "MoF5(g) → Mo(s) + 5 F*", "steps": [{"step": "MoF5(g) → MoF5*", "rev-vdW-DF2": [-4.0, 0.0, 3.8, 3.7, 3.7], "r²SCAN+rVV10": [-4.52, 0.0, 3.6, 3.7, 3.7], "optB88-vdW": [-4.08, 0.0, 3.8, 3.7, 3.7], "RPBE": [-2.62, 0.0, 3.8, 3.7, 3.7]}, {"step": "MoF5* → MoF4* + F*, with no saddle by assumption", "note": "Many starts of MoF5* fell apart as they relaxed on the learned potential PET-MAD, so the simulation lets it split and rejoin with no saddle, beside any path that has one. DFT didn't test that.", "reaction_energy_eV": {"rev-vdW-DF2": -0.63, "r²SCAN+rVV10": -0.6, "optB88-vdW": -0.64, "RPBE": -0.44}}, {"step": "MoF4* → MoF3* + F*", "rev-vdW-DF2": [-0.1, 0.51, 7.5, 8.5, 9.1], "r²SCAN+rVV10": [-0.07, 0.53, 7.3, 8.3, 9.0], "optB88-vdW": [-0.1, 0.49, 7.7, 8.6, 9.3], "RPBE": [-0.23, 0.56, 7.0, 8.0, 8.7], "bonds_at_the_saddle": "Mo–F 2.97 Å", "log10_prefactor": 12.9}, {"step": "MoF3* → MoF2* + F*", "rev-vdW-DF2": [-0.44, 0.35, 9.0, 9.7, 10.1], "r²SCAN+rVV10": [-0.51, 0.34, 9.2, 9.8, 10.2], "optB88-vdW": [-0.47, 0.33, 9.2, 9.8, 10.3], "RPBE": [-0.25, 0.53, 7.1, 8.1, 8.8], "bonds_at_the_saddle": "Mo–F 2.26 Å", "log10_prefactor": 12.8}, {"step": "MoF2* → MoF* + F*", "rev-vdW-DF2": [0.3, 0.93, 4.0, 5.7, 6.9], "r²SCAN+rVV10": [0.25, 0.94, 3.9, 5.6, 6.8], "optB88-vdW": [0.3, 0.93, 4.0, 5.7, 7.0], "RPBE": [0.15, 0.79, 5.5, 6.9, 8.0], "bonds_at_the_saddle": "Mo–F 2.29 Å", "log10_prefactor": 13.9}, {"step": "MoF* → Mo* + F*", "rev-vdW-DF2": [0.16, 0.58, 6.5, 7.6, 8.3], "r²SCAN+rVV10": [0.12, 0.62, 6.1, 7.2, 8.0], "optB88-vdW": [0.13, 0.55, 6.8, 7.8, 8.5], "RPBE": [0.41, 0.72, 5.0, 6.3, 7.3], "bonds_at_the_saddle": "Mo–F 2.80 Å", "log10_prefactor": 12.7}, {"step": "Mo* → Mo(s)", "reaction_energy_eV": {"rev-vdW-DF2": -1.12, "r²SCAN+rVV10": -1.18, "optB88-vdW": -1.03, "RPBE": -0.99}}]}, {"dose": "Zn(C2H5)2", "sum": "5 Zn(C2H5)2(g) + 5 F* → 5 Zn(C2H5)F(g) + 5 C2H4(g) + 5/2 H2(g)", "steps": [{"step": "Zn(C2H5)2(g) → Zn(C2H5)2*", "times": "5", "rev-vdW-DF2": [-1.69, 0.0, 4.9, 4.8, 4.8], "r²SCAN+rVV10": [-2.01, 0.0, 4.9, 4.8, 4.8], "optB88-vdW": [-1.71, 0.0, 4.9, 4.8, 4.8], "RPBE": [-0.44, 0.0, 4.9, 4.8, 4.5]}, {"step": "Zn(C2H5)2* → Zn(C2H5)* + C2H5*", "times": "5", "rev-vdW-DF2": [-0.85, 0.04, 12.4, 12.4, 12.4], "r²SCAN+rVV10": [-0.85, 0.09, 11.8, 12.0, 12.1], "optB88-vdW": [-0.76, 0.01, 12.6, 12.6, 12.6], "RPBE": [-0.85, 0.0, 13.0, 13.1, 13.1], "bonds_at_the_saddle": "Zn–C 2.63 Å", "log10_prefactor": 12.7}, {"step": "Zn(C2H5)* + F* → Zn(C2H5)F*", "times": "5", "note": "Its lowest proposed path had no saddle. Any further barrier is the height of a pose on that path over the lowest one.", "rev-vdW-DF2": [0.42, 0.42, 7.7, 8.5, 9.0], "r²SCAN+rVV10": [0.39, 0.39, 8.0, 8.7, 9.2], "optB88-vdW": [0.48, 0.48, 7.1, 7.9, 8.6], "RPBE": [0.9, 0.9, 2.6, 4.2, 5.4], "log10_prefactor": 12.2}, {"step": "Zn(C2H5)F* → Zn(C2H5)F(g)", "times": "5", "rev-vdW-DF2": [1.83, 1.83, -2.1, 1.3, 3.6], "r²SCAN+rVV10": [2.2, 2.2, -6.1, -2.0, 0.8], "optB88-vdW": [1.84, 1.84, -2.2, 1.1, 3.5], "RPBE": [0.53, 0.53, 11.7, 12.6, 13.1], "log10_prefactor": 17.3}, {"step": "C2H5* → C2H4* + H*", "times": "5", "rev-vdW-DF2": [-0.55, 0.3, 10.9, 11.3, 11.5], "r²SCAN+rVV10": [-0.61, 0.33, 10.5, 11.0, 11.3], "optB88-vdW": [-0.51, 0.34, 10.5, 10.9, 11.3], "RPBE": [-0.42, 0.35, 10.3, 10.8, 11.1], "bonds_at_the_saddle": "C–H 1.54 Å", "log10_prefactor": 13.9}, {"step": "C2H4* → C2H4(g)", "times": "5", "rev-vdW-DF2": [1.79, 1.79, -2.3, 1.1, 3.4], "r²SCAN+rVV10": [2.04, 2.04, -4.9, -1.0, 1.6], "optB88-vdW": [1.66, 1.66, -0.9, 2.2, 4.4], "RPBE": [0.95, 0.95, 6.7, 8.5, 9.7], "log10_prefactor": 16.9}, {"step": "2 H* → H2*, with no saddle by assumption", "times": "5/2", "note": "Many starts of H2* fell apart as they relaxed on the learned potential PET-MAD, so the simulation lets it split and rejoin with no saddle, beside any path that has one. DFT didn't test that.", "reaction_energy_eV": {"rev-vdW-DF2": 1.01, "r²SCAN+rVV10": 1.13, "optB88-vdW": 0.99, "RPBE": 0.95}}, {"step": "H2* → H2(g)", "times": "5/2", "rev-vdW-DF2": [0.4, 0.4, 10.5, 11.1, 11.6], "r²SCAN+rVV10": [0.49, 0.49, 9.5, 10.3, 10.9], "optB88-vdW": [0.35, 0.35, 11.0, 11.6, 11.9], "RPBE": [0.21, 0.21, 12.6, 12.8, 13.0], "log10_prefactor": 14.7}]}]}, "competing_reactions": {"fastest_steps_of_each_reactant_and_ligand": {"MoF5*": [{"step": "Zn(C2H5)2* + MoF5* → Zn(C2H5)2F* + MoF4*", "note": "Its lowest proposed path had no saddle. Any further barrier is the height of a pose on that path over the lowest one.", "rev-vdW-DF2": [-0.42, 0.0, 12.7, 12.6, 12.5], "r²SCAN+rVV10": [-0.39, 0.0, 12.3, 12.2, 12.2], "optB88-vdW": [-0.4, 0.0, 13.0, 12.9, 12.8], "RPBE": [-0.06, 0.35, 8.4, 9.0, 9.5], "log10_prefactor": 12.6}, {"step": "MoF5* → MoF4* + F*", "rev-vdW-DF2": [-0.63, 0.09, 11.3, 11.4, 11.6], "r²SCAN+rVV10": [-0.6, 0.08, 11.4, 11.6, 11.7], "optB88-vdW": [-0.64, 0.09, 11.3, 11.5, 11.6], "RPBE": [-0.44, 0.13, 10.9, 11.1, 11.3], "bonds_at_the_saddle": "Mo–F 2.15 Å", "log10_prefactor": 12.3}, {"step": "MoF5* + Zn* → MoF4* + ZnF*", "note": "Its top isn't a converged saddle, but is held where a learned potential's was.", "rev-vdW-DF2": [-0.31, 8.6, 9.3, 9.8], "r²SCAN+rVV10": [-0.22, 0.47, 7.7, 8.5, 9.1], "optB88-vdW": [-0.33, 0.33, 9.2, 9.7, 10.2], "RPBE": [-0.19, 0.71, 5.1, 6.4, 7.3], "log10_prefactor": 12.6}, {"step": "MoF5* → MoF5(g)", "rev-vdW-DF2": [4.0, 4.0, -23.3, -16.0, -11.0], "r²SCAN+rVV10": [4.52, 4.52, -28.8, -20.6, -14.8], "optB88-vdW": [4.08, 4.08, -24.1, -16.7, -11.6], "RPBE": [2.62, 2.62, -8.6, -3.9, -0.6], "log10_prefactor": 19.2}], "Zn(C2H5)2*": [{"step": "Zn(C2H5)2* + MoF5* → Zn(C2H5)2F* + MoF4*", "values": "as above"}, {"step": "Zn(C2H5)2* → Zn(C2H5)* + C2H5*", "values": "as above"}, {"step": "Zn(C2H5)2* → Zn(C2H5)2(g)", "rev-vdW-DF2": [1.69, 1.69, -1.0, 2.0, 4.2], "r²SCAN+rVV10": [2.01, 2.01, -4.5, -0.8, 1.7], "optB88-vdW": [1.71, 1.71, -1.2, 1.9, 4.0], "RPBE": [0.44, 0.44, 12.2, 13.0, 13.1], "log10_prefactor": 16.9}], "C2H5*": [{"step": "C2H5* → C2H4* + H*", "values": "as above"}, {"step": "C2H5* → CH3CH* + H*", "rev-vdW-DF2": [-0.35, 0.59, 8.4, 9.3, 9.9], "r²SCAN+rVV10": [0.63, 7.9, 8.9, 9.6], "optB88-vdW": [-0.32, 0.63, 8.0, 8.9, 9.6], "RPBE": [-0.28, 0.63, 8.0, 9.0, 9.6], "bonds_at_the_saddle": "C–H 1.62 Å", "log10_prefactor": 14.5}, {"step": "C2H5* → CH2* + CH3*", "rev-vdW-DF2": [1.25, 1.6, 3.8, 5.4], "r²SCAN+rVV10": [-0.49, 1.35, 0.5, 2.9, 4.6], "optB88-vdW": [-0.35, 1.22, 1.9, 4.1, 5.6], "RPBE": [-0.28, 1.26, 1.4, 3.7, 5.3], "bonds_at_the_saddle": "C–C 2.16 Å", "log10_prefactor": 14.8}]}, "the_precursor_alone": {"about": "One dose and purge of the precursor on the clean face at 400 °C, in rev-vdW-DF2's simulation.", "gases_given_off_less_taken_up_per_nm2": {"MoF5(g)": -5.7, "MoF4(g)": 1.6, "MoF6(g)": 1.3}, "left_on_each_nm2": {"F*": 14}, "doubt": "For its gases to leave at 400 °C, the model's crowding has to weaken their binding: MoF4's by at least 1.6 eV. On a real face they may stay, or react in another way.", "one_of_its_routes": "MoF5(g) → 1/2 MoF6(g) + 1/2 MoF4(g)", "steps": [{"step": "MoF5(g) → MoF5*", "values": "as above"}, {"step": "MoF5* → MoF4* + F*, with no saddle by assumption", "times": "1/2", "values": "as above"}, {"step": "MoF5* + F* → MoF6*", "times": "1/2", "rev-vdW-DF2": [1.88, -13.0, -8.2, -4.9], "r²SCAN+rVV10": [1.93, 2.48, -12.4, -7.8, -4.5], "optB88-vdW": [1.82, 2.42, -11.8, -7.3, -4.1], "RPBE": [1.62, 1.92, -6.4, -2.8, -0.3], "bonds_at_the_saddle": "Mo–F 3.35 Å", "log10_prefactor": 14.0}, {"step": "MoF6* → MoF6(g)", "times": "1/2", "rev-vdW-DF2": [2.59, 2.59, -11.7, -7.1, -3.8], "r²SCAN+rVV10": [3.37, 3.37, -20.0, -13.9, -9.7], "optB88-vdW": [2.81, 2.81, -14.0, -8.9, -5.4], "RPBE": [1.46, 1.46, 0.3, 2.9, 4.6], "log10_prefactor": 15.7}, {"step": "MoF4* → MoF4(g)", "times": "1/2", "rev-vdW-DF2": [4.34, 4.34, -26.1, -18.2, -12.7], "r²SCAN+rVV10": [4.5, 4.5, -27.8, -19.6, -13.9], "optB88-vdW": [4.35, 4.35, -26.2, -18.3, -12.8], "RPBE": [2.77, 2.77, -9.4, -4.5, -1.0], "log10_prefactor": 19.9}]}, "by_thermodynamics": {"about": "Each reactant's most favourable overall reaction by itself or with the film, whatever its rate, among the calculated solids and this network's gases, by rev-vdW-DF2's free energy at 300 °C.", "MoF5": {"reaction": "MoF5(g) → 1/6 Mo(s) + 5/6 MoF6(g)", "electronic energy, and free energy at 200, 300 and 400 °C with each gas at 1 bar, in eV": {"rev-vdW-DF2": [-0.58, -0.21, -0.13, -0.06], "r²SCAN+rVV10": [-0.43, -0.06, 0.01, 0.08], "optB88-vdW": [-0.53, -0.16, -0.09, -0.02], "RPBE": [-0.28, 0.09, 0.17, 0.24]}, "agreement": "The functionals disagree on the sign at 300 °C, where they differ by up to 0.30 eV."}, "Zn(C2H5)2": {"reaction": "8 Mo(s) + Zn(C2H5)2(g) → 4 Mo2C(s) + Zn(s) + 5 H2(g)", "electronic energy, and free energy at 200, 300 and 400 °C with each gas at 1 bar, in eV": {"rev-vdW-DF2": [-1.86, -4.88, -5.28, -5.71], "r²SCAN+rVV10": [-1.35, -4.37, -4.78, -5.2], "optB88-vdW": [-1.65, -4.67, -5.07, -5.5], "RPBE": [-0.22, -3.24, -3.64, -4.07]}, "agreement": "The functionals agree on the sign at 300 °C, where they differ by up to 1.64 eV, or 35% of its mean size."}}, "decomposition_in_the_gas": {"method": "Single points in Gaussian bases in our DFT code, on PBE0-D3(BJ) structures, for the single steps that a search with the learned potential OrbMol-v2 found likeliest. Saddles have transition-state theory's rates, and bonds that break without one a ceiling, from rejoining at every collision. The rates are for 10 Pa of the vapour in 100 Pa of N2, and are forward ones alone, so less is lost where the products rejoin. Surfaces, chains and routes of several steps aren't counted, and can be far faster. Against 5 measured rates of silanes' and aluminium alkyls' eliminations at high pressure, the rates were off by a mean factor of 18.1 in ωB97M-V, 19.8 in PBE0-D3(BJ) and 86.0 in r²SCAN-D4. As free-energy barriers, in ωB97M-V, 8 differences between them of over 0.2 eV (0.68 on average) were 29% off, and 100% had the right sign. So ωB97M-V missed our pass mark (tenfold, with differences under 50% off and 85% right in sign). No transition metal's rate was checked, nor the slowing at low pressure. These rates aren't in the simulation.", "MoF5": {"fastest_at_400_°C": "MoF5 → MoF4 + F", "log10 of a ceiling on the calculated channels' forward rate per second at 200, 300 and 400 °C": {"ωB97M-V": [-25.5, -18.1, -12.9], "PBE0-D3(BJ)": [-25.1, -17.8, -12.7], "r²SCAN-D4": [-29.7, -21.5, -15.8], "ωB97M(2)": [-26.7, -18.9, -13.6], "CCSD(T)": [-25.3, -17.9, -12.8]}, "notes_on_the_results": {"doubts": ["The splitting of Mo2F10 or Mo3F15 isn't counted as decomposition. In ωB97M-V, 0.483% of the formula units in 10 Pa are single MoF5 at 100 °C, and 100% at 400 °C. The total lacks their reactions with each other, and the oligomers' own channels."]}}, "Zn(C2H5)2": {"fastest_at_400_°C": "Zn(C2H5)2 → Zn(C2H5) + C2H5", "doubts": ["The total lacks Zn(C2H5)2 → Zn(CH3CH) + C2H6, which has no rate but may be faster."], "log10 of a ceiling on the calculated channels' forward rate per second at 200, 300 and 400 °C": {"ωB97M-V": [-8.5, -4.7, -1.7], "PBE0-D3(BJ)": [-8.0, -4.0, -0.7], "r²SCAN-D4": [-6.4, -2.9, 0.0], "ωB97M(2)": [-8.7, -5.0, -2.1], "CCSD(T)": [-8.4, -4.7, -2.1]}}}}, "simulated_growth": {"about": "Simulated every 25 °C. Growth is the metal's atoms a nm² in the last cycle, and counts from 0.15. It's unlimited, as in chemical vapour deposition, if it's over 30 or if a dose of the precursor by itself still deposits over a quarter as much after 200 to 1,900 s of it, on the shared steps, which lack any traps or routes that this cycle's add. That deposit may then still be changing, by tenfold or more. What one reactant deposits otherwise is named at about that share, and etching is a net loss of the metal. Such rates assume an endless supply of gas. Self-limited growth needn't be saturated, since the cycle may clear the residues that stop a reactant by itself. A window is where growth is self-limited, the metal's share of the deposit is within 9 at.% of the film's, the precursor doesn't go on depositing with its residues, and no foreign solid is named. One is named only if it's favoured at the end of every dose (in unlimited growth, of the precursor's), among the elements and the incomplete set of compounds, nearly all binary, that were calculated. The face also has to hold over one atom a nm² of each of its foreign elements, even if only in whole ligands, so a solid may be favoured within a window too. Of several, the one that gains most for each of its atoms is named, though another may be more stable. All four functionals put every checked deposition from a halide, a carbonyl or RuO4 too far uphill, by about half of its enthalpy's mean size, so a lack of growth, or etching, may be false even where they agree.", "doubt": "MoF4 or Zn leaves as fast as its vapour pressure in the model allows at 100 °C in rev-vdW-DF2; 175 to 225 °C in r²SCAN+rVV10; 150 to 175 °C in optB88-vdW. That rate is an upper bound, and the pressure can be several powers of ten off, so any etching, onset or end of growth there is unsure.", "rev-vdW-DF2": {"outcomes": {"50 to 650 °C": "no growth of Mo, with solid C favoured"}, "°C": [100, 150, 200, 250, 300, 350, 400], "Mo in a cycle": [0, 0, 0, 0, 0, 0, 0], "Mo from the precursor alone": [0, 0, 0, 0, 0, 0, 0], "still_changing_in_the_last_cycle": "50 °C", "earlier_cycles_that_did_grow_where_the_last_doesn't,_if_ten_or_more": {"50 °C": 12}, "at_400_°C_where_the_cycles_give_no_growth": {"left_on_each_nm2": {"C2*": 6.7, "C*": 0.85, "Zn(C2H5)*": 0.061}}}, "r²SCAN+rVV10": {"°C": [100, 150, 200, 250, 300, 350, 400], "Mo in a cycle": [0.02, 0, 0, 0, 0, 0, 0], "Zn in a cycle": [0, -0.062, 0, 0, 0, 0], "Mo from the precursor alone": [0.011, 0.073, 0.73, 0, 0, 0, 0], "still_changing_in_the_last_cycle": "100 °C", "earlier_cycles_that_did_grow_where_the_last_doesn't,_if_ten_or_more": {"75 °C": 62}, "at_400_°C_where_the_cycles_give_no_growth": {"left_on_each_nm2": {"Zn*": 14, "C2*": 7.0, "Zn(C2H5)*": 0.4, "C*": 0.39}}}, "optB88-vdW": {"outcomes": {"50 to 650 °C": "no growth of Mo, with solid C favoured"}, "°C": [100, 150, 200, 250, 300, 350, 400], "Mo in a cycle": [0, 0, 0, 0, 0, 0, 0], "Mo from the precursor alone": [0.021, 0.23, 0, 0, 0, 0, 0], "earlier_cycles_that_did_grow_where_the_last_doesn't,_if_ten_or_more": {"50 °C": 28}, "at_400_°C_where_the_cycles_give_no_growth": {"left_on_each_nm2": {"C2*": 6.6, "C*": 1.0, "Zn(C2H5)*": 0.2}}}, "RPBE": {"outcomes": {"50 to 650 °C": "no growth of Mo, with solid C favoured"}, "°C": [100, 150, 200, 250, 300, 350, 400], "Mo in a cycle": [0, 0, 0, 0, 0, 0, 0], "Mo from the precursor alone": [0, 0, 0, 0, 0, 0, -0.5], "at_400_°C_where_the_cycles_give_no_growth": {"left_on_each_nm2": {"C2*": 6.8, "C*": 0.59}}}, "rev-vdW-DF2, if every adsorbate crowds every other": {"50 to 475 °C": "no growth of Mo", "500 °C": "no growth of Mo, with solid C favoured", "525 °C": "no growth of Mo", "550 to 650 °C": "no growth of Mo, with solid C favoured"}, "rev-vdW-DF2, if a metal atom can join or leave the film with one halogen, as at a kink": {"50 to 650 °C": "no growth of Mo, with solid C favoured"}}, "one_simulated_cycle": {"about": "Cycle 100 of rev-vdW-DF2's simulation at 400 °C, on each nm². Only the largest amounts are given.", "doses": [{"dose": "MoF5", "gases_given_off_less_taken_up": {}, "left_after_its_purge": {"C2*": 6.7, "C*": 0.85, "Zn(C2H5)*": 0.061}}, {"dose": "Zn(C2H5)2", "gases_given_off_less_taken_up": {"Zn(g)": 0.02, "C2H6(g)": 0.02, "C2H4(g)": 0.02, "Zn(C2H5)2(g)": -0.02}, "left_after_its_purge": {"C2*": 6.7, "C*": 0.85, "Zn(C2H5)*": 0.061}}]}, "simulated_window_up_to_400_°C": {"rev-vdW-DF2": "none", "r²SCAN+rVV10": "none", "optB88-vdW": "none", "RPBE": "none", "agreement": "No functional has one.", "rev-vdW-DF2, if every adsorbate crowds every other": "none", "rev-vdW-DF2, if a metal atom can join or leave the film with one halogen, as at a kink": "none"}}